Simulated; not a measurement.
{"formula": "Mg5TaPt6", "space_group": "Cmmm", "property": "Bader charges", "method": {"name": "r²SCAN, with Bader's analysis of the density", "program": "our DFT code", "known_error": "In our tests on over 100 crystals, our DFT code's and VASP's mean charges of an element differed by 0.01 e in the median, and by about 0.3 e at most, in perchlorates, where our DFT code's match a calculation with all the electrons."}, "notes": ["Sites are numbered by element in the order of the structure's list, and are given only where an element's atoms differ by 0.05 e or more.", "A Bader charge is not an oxidation state: in a salt it's usually smaller, and in an alloy it also counts how the atoms share the space.", "Our own script averages the atoms' charges, and gives any maximum of the density on a bond between two like atoms of a non-metal or metalloid to those atoms.", "Electrons between the atoms, as in an electride, count as an atom's unless the density has a maximum there.", "The values leave out spin–orbit coupling."], "values": {"mean_charges_e": {"Mg": 1.63, "Ta": 1.7, "Pt": -1.64}, "charges_of_unlike_sites_e": {"Pt1": -1.51, "Pt2": -1.7}, "mean_basin_volumes_Å3": {"Mg": 5.2, "Ta": 12.5, "Pt": 25.4}}, "structure": {"cell": {"a": 4.629, "b": 13.954, "c": 5.909}, "sites": [["Mg", "2a", 0, 0, 0], ["Mg", "4i", 0, 0.3325, 0], ["Mg", "4j", 0, 0.3275, 0.5], ["Ta", "2d", 0, 0, 0.5], ["Pt", "4l", 0, 0.5, 0.2554], ["Pt", "8n", 0, 0.1599, 0.2489]], "relaxed_in": "r²SCAN", "starting_structure": "a calculated one from the Alexandria database"}, "ground_state": {"method": "r²SCAN", "program": "our DFT code", "energy_above_hull_meV_per_atom": 26, "magnetic_order": "none"}, "run_times": {"this_property": ["Our DFT code, r²SCAN single point with Bader charges (12 atoms, 480 k-points): 20 s on 16 vCPUs (Intel Xeon)."]}}